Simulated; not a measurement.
{"formula": "GdCl3", "space_group": "P6_3/m", "property": "band gap and magnetic moments under pressure", "method": {"name": "r²SCAN, from cells of slightly less and more volume with the shape and atoms relaxed, at 0 K", "program": "dft", "known_error": "In our tests of r²SCAN on nine mostly stiff crystals without moments, the gap's dE/d ln V was on average 1.0 eV from the measured one and its dE/dP 7 meV per GPa, though a soft crystal's error per GPa can be many times that, and those tests say nothing of a magnet's slopes."}, "notes": ["The remaining notes are on the crystal's structure and ground state.", "The gap of a halide in r²SCAN is typically 25 to 35% too narrow, by our tests.", "r²SCAN can choose the wrong magnetic order, or give one to a crystal that really has none."], "caution": "The crystal's structure or ground state is in some doubt; see the notes after the results.", "values": {"gap_slope_with_pressure_meV_per_GPa": 77.5, "gap_slope_with_log_volume_eV": -2.66, "least_direct_gap_slope_with_log_volume_eV": -2.68, "log_moment_slope_with_log_volume": 0.0, "hydrostatic_bulk_modulus_GPa": 34.3}, "structure": {"cell": {"a": 7.447, "c": 4.09}, "sites": [["Gd", "2c", "1/3", "2/3", 0.25], ["Cl", "6h", 0.392, 0.0893, 0.25]], "relaxed_in": "r²SCAN", "starting_structure": "a measured one from the Crystallography Open Database"}, "ground_state": {"method": "r²SCAN", "program": "dft", "energy_above_hull_meV_per_atom": 0, "band_gap_eV": 3.4, "magnetic_order": "ferromagnetic", "kind_of_order_is_decided_in_this_method": false}, "notes_on_the_results": {"notes": ["With 2% less and more volume (steps of 0.02 in ln V), and the shape and atoms relaxed, in the same magnetic order, the pressure changes by +0.75 and −0.62 GPa, which is a bulk modulus of 34.3 GPa. Each 1% of volume changes a by 0.58% and c by −0.16%.", "The r²SCAN gap changes by +56 meV when squeezed and by −50 meV when stretched, so dE/d ln V is −2.66 eV and dE/dP is 77.5 meV per GPa.", "The least direct gap changes by +56 meV when squeezed and by −51 meV when stretched, so its dE/d ln V is −2.68 eV and its dE/dP is 78.2 meV per GPa.", "The integral of the spin density's size, which is 1.78 μB per atom, changes by 0.00% when squeezed and by 0.00% when stretched, so d ln m/d ln V is 0.00. The net moment doesn't change.", "The remaining notes are on the crystal's structure and ground state.", "The magnetic order is undecided, since the lowest states are too close to rank with confidence.", "The gap depends on the order: in r²SCAN and on the same k-points, another state, with opposed spins and no net moment, has a gap that is 0.06 eV wider."]}, "run_times": {"this_property": ["r²SCAN relaxation in a fixed cell, 7 runs (8 atoms, 225 k-points, spin-polarised): from 6 s (1 step) to 16 s (2 steps) on 16 vCPUs (AMD EPYC), summing to 70 s.", "r²SCAN single point with band energies (8 atoms, 225 k-points, bands at 38 k-points, spin-polarised): 13 s on 4 vCPUs (AMD EPYC).", "r²SCAN single point with band energies, 2 runs (8 atoms, 225 k-points, bands at 38 k-points, spin-polarised): 11 to 15 s each on 16 vCPUs (AMD EPYC).", "Together these used 26 vCPU-minutes."]}}